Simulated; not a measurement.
{"formula": "ZrSeS", "space_group": "Pmn2_1", "property": "refractive index and optical absorption", "method": {"name": "r²SCAN+rVV10 by independent particles, moved to HSE06's gap, without excitons, local fields, phonons or spin–orbit coupling", "program": "dft", "known_error": "In our tests on 54 crystals with direct gaps over 1.2 eV, it missed the refractive index measured below the gap by 3% on average, while Abbe numbers were about a quarter too high, and absorption near the edge was often only half the measured."}, "notes": ["Local fields would lower the index and the absorption most for light polarised perpendicular to its layers. In our tests on four layered semiconductors, that index less the one within the layers was 0.2 to 0.6 too high, so a large birefringence may be half the real one, and a small one many times too small or of the wrong sign.", "The onsets share the error of HSE06's gap. In our tests on 150 semiconductors to which it gave 1 to 4 eV, HSE06 missed the measured gap by 0.3 eV on average, and was up to about 1 eV too narrow in ionic ones."], "caution": "Some of these results are doubtful; see the notes after them.", "values": {"refractive_index_at_long_wavelengths": 3.02, "electronic_permittivity": 9.13, "refractive_index_at_589_nm": 4.09, "refractive_index_at_589_nm_by_polarisation": {"along a": 4.6, "along b": 4.36, "along c": 3.17}, "birefringence_at_long_wavelengths": 0.54, "birefringence_at_589_nm": 1.435, "abbe_number": null, "onset_of_direct_absorption_at_1_per_μm_eV": 1.98, "onset_above_band_gap_eV": 0.6, "onset_of_direct_absorption_at_10_per_μm_eV": 2.17, "direct_absorption_at_589_nm_per_μm": 6.1, "efficiency_of_an_ideal_solar_cell_0.5_μm_thick_by_direct_absorption_percent": 16.9}, "structure": {"cell": {"a": 3.734, "b": 6.461, "c": 12.263}, "sites": [["Zr", "2a", 0, 0.0667, 0], ["Zr", "2a", 0, 0.4242, 0.4977], ["Se", "2a", 0, 0.4033, 0.1284], ["Se", "2a", 0, 0.7612, 0.3689], ["S", "2a", 0, 0.0937, 0.6144], ["S", "2a", 0, 0.7366, 0.8833]], "relaxed_in": "r²SCAN+rVV10", "starting_structure": "a calculated one from the Open Quantum Materials Database"}, "ground_state": {"method": "r²SCAN+rVV10", "program": "dft", "energy_above_hull_meV_per_atom": 5, "magnetic_order": "none"}, "notes_on_the_results": {"notes": ["Every transition is moved up by 0.40 eV, which makes the least direct gap 1.46 eV, as in HSE06. The band gap in HSE06 is 1.38 eV, and without phonons nothing is absorbed between the two.", "The transition across r²SCAN+rVV10's least direct gap, at Γ, is forbidden or nearly so: its Kane energy 2|p|²/m is under 0.01 eV. The first transition at that point whose mean Kane energy is 1 eV or more lies 0.53 eV higher.", "Direct absorption that is under 1 per μm, but can still matter in a thick piece, begins at the least direct gap of 1.46 eV.", "Some polarisation reaches 1 per μm at 1.96 eV, and at 2.12 eV all of them do, a spread of 0.16 eV. By axis, it is first reached at 1.99 eV along a, 1.96 eV along b and 2.12 eV along c.", "Up to 8 eV, the mean ε₂, smoothed by 0.1 eV, has peaks of 19 at 2.8 eV and 10 at 5.5 eV.", "Light of 589 nm lies above the direct gap, so the index there is the real part of a complex one, which we haven't tested and which can change fast with the wavelength. The mean index rises by 0.8404 from 656 to 486 nm, for an Abbe number of 3.7, which doesn't count, since the crystal absorbs at or near those wavelengths.", "Sunlight (AM1.5G) offers 33.7 mA/cm² above the band gap of 1.38 eV, of which a film 500 nm thick on a mirror, with no reflection at its front, absorbs 17.2 by direct transitions. With only the radiative loss of a perfect absorber with that gap, a film's efficiency would be 16.9%.", "Spin–orbit coupling, which is left out, narrows the band gap by 0.09 eV, and may move the onsets by as much.", "The remaining notes are on the crystal's structure and ground state.", "At its size, the gap in r²SCAN+rVV10 is typically 20 to 40% too narrow, by our tests, and can be under half the real one."]}, "run_times": {"this_property": ["HSE06 single point with band energies (12 atoms, 64 k-points, bands at 1 k-point): 29 s on 16 vCPUs (AMD EPYC).", "r²SCAN+rVV10 single point with independent-particle optics (12 atoms, 112 k-points, 56-point k-mesh for the optics, 143 bands, k·p interpolation between the k-points): 1.8 min on 4 vCPUs (AMD EPYC).", "r²SCAN+rVV10 single point with independent-particle optics (12 atoms, 112 k-points, 1 k-point for the optics, 39 empty bands): 66 s on 4 vCPUs (AMD EPYC).", "Together these used 19 vCPU-minutes."]}}